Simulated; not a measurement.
{"formula": "Ba8P4OF2", "space_group": "I4/mmm", "property": "relaxed structure and formation energy", "method": {"name": "r²SCAN+rVV10", "program": "dft"}, "notes": ["A learned potential took the relaxation's first steps, and DFT finished it. No distortion of lower symmetry was looked for, except any that an order of spins or orbitals brings, so the crystal may be unstable against one.", "The hull is built from a list of measured and predicted phases of these elements, in the same method. Most of those were relaxed by a learned potential and then loosely by DFT, which in a few left the potential's cell as it was.", "A label such as Ba1 counts that element's sites, in the structure's order.", "The formation energy is relative to bcc Ba, black P (measured enthalpies usually start from red P or else from white P, which lies higher), O₂ molecules and F₂ molecules.", "Our list of phases has no other structure of this formula, so none was compared."], "caution": "Some of these results are doubtful; see the notes after them.", "structure": {"cell": {"a": 5.038, "c": 35.313}, "sites": [["Ba", "4c", 0, 0.5, 0], ["Ba", "4d", 0, 0.5, 0.25], ["Ba", "4e", 0, 0, 0.0861], ["Ba", "4e", 0, 0, 0.3457], ["P", "4e", 0, 0, 0.1788], ["P", "4e", 0, 0, 0.4352], ["O", "2a", 0, 0, 0], ["F", "4e", 0, 0, 0.2733]], "relaxed_in": "r²SCAN+rVV10", "before_relaxation": {"source": "a calculated one from the Open Quantum Materials Database", "space_group": "I4/mmm", "cell": {"a": 5.092, "c": 35.402}, "sites": [["Ba", "4c", 0, 0.5, 0], ["Ba", "4d", 0, 0.5, 0.25], ["Ba", "4e", 0, 0, 0.0866], ["Ba", "4e", 0, 0, 0.3462], ["P", "4e", 0, 0, 0.1787], ["P", "4e", 0, 0, 0.4353], ["O", "2a", 0, 0, 0], ["F", "4e", 0, 0, 0.2732]]}}, "values": {"formation_energy_eV_per_atom": -2.015, "energy_above_hull_meV_per_atom": 53, "cohesive_energy_eV_per_atom": 4.46, "band_gap_eV": 0.77, "gap_is_direct": true, "least_direct_gap_eV": 0.77, "density_g_per_cm3": 4.73, "volume_Å3_per_atom": 29.88, "magnetic_order": "none", "dimensions_of_bonding": 3, "is_polar": false, "nearest_neighbours_Å": {"Ba–O": 2.52, "Ba–F": 2.56, "Ba–P": 3.16}, "neighbours": {"Ba1": "2 O at 2.52 Å (180° apart) and 4 P at 3.40 Å [BaO₂P₄ octahedron, angles 84 to 96°]", "Ba2": "4 F at 2.65 Å, 4 P at 3.56 Å and 4 Ba at 3.56 Å [distorted BaF₄P₄ triangular dodecahedron]", "Ba3": "1 O at 3.04 Å and 5 P (1 at 3.27 and 4 at 3.64 Å) [BaOP₅ octahedron, uneven bonds, angles 78 to 102°]", "Ba4": "1 F at 2.56 Å and 5 P (1 at 3.16 and 4 at 3.67 Å) [BaFP₅ octahedron, uneven bonds, angles 76 to 104°]", "P1": "9 Ba (1 at 3.27, 4 at 3.56 and 4 at 3.67 Å)", "P2": "9 Ba (1 at 3.16, 4 at 3.40 and 4 at 3.64 Å)", "O": "6 Ba (4 at 2.52 and 2 at 3.04 Å)", "F": "5 Ba (1 at 2.56 and 4 at 2.65 Å)"}, "lowest_mixture_of_other_formulas": [{"formula": "Ba4P2O", "space_group": "Cmce", "share_of_atoms": 0.467, "formation_energy_eV_per_atom": -1.722, "structure_is_from": "the Materials Project"}, {"formula": "Ba3P2", "space_group": "I-42d", "share_of_atoms": 0.333, "formation_energy_eV_per_atom": -1.259, "structure_is_from": "the Materials Project"}, {"formula": "BaF2", "space_group": "Fm-3m", "share_of_atoms": 0.2, "formation_energy_eV_per_atom": -4.222, "structure_is_from": "the Materials Project"}], "energy_above_that_mixture_meV_per_atom": 53}, "notes_on_the_results": {"notes": ["Through its 4 to 5 P, 0 to 2 O and 0 to 4 F, each Ba shares faces with 4 to 8 Ba, edges with 2 to 8 Ba, and corners with 12 to 17 Ba.", "No moments survive from a start with parallel spins.", "The band gap is direct, at the zone-boundary point k = (0, 0, 1). The conduction bands are as low at Γ, to within 0.01 eV. Here k is in the reciprocal axes of the conventional cell.", "At its size, the gap in r²SCAN+rVV10 is typically 20 to 40% too narrow, by our tests, and can be under half the real one."], "on_the_method": {"known_error": "On compounds with a large volume per atom in our tests, it missed measured formation enthalpies by 0.06 eV per atom and volumes by 1.7% on average. Its competing phases and elements may have used any of our builds. Put on one zero, their energies agreed within 0.13 meV per atom in nine of ten, but about one magnetic run in fifty ended in another state."}}, "run_times": {"relaxation_and_ground_state": ["The learned potential PET-MAD, first guess at the structure, which DFT may not use (15 atoms): 11 s on 4 vCPUs (AMD EPYC).", "r²SCAN+rVV10 single point, 2 runs (15 atoms): 15 s (25 k-points, spin-polarised) and 18 s (128 k-points) on 4 vCPUs (AMD EPYC).", "r²SCAN+rVV10 relaxation (15 atoms, 49 k-points, 5 steps): 13 s on 16 vCPUs (AMD EPYC).", "r²SCAN+rVV10 single point with band energies (15 atoms, 49 k-points, bands at 44 k-points): 10 s on 16 vCPUs (AMD EPYC).", "r²SCAN+rVV10 single point with band energies (15 atoms, 49 k-points, bands at 6 k-points): 14 s on 4 vCPUs (AMD EPYC).", "Together these used 10 vCPU-minutes."]}}